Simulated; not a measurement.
{"material": "monolayer PtS₂ on Au(111)", "family": "contacts to monolayer semiconductors", "design": {"channel": "PtS2", "contact": "Au", "face": null}, "system": "monolayer PtS₂ on Au(111)", "channel": "PtS₂", "contact": "Au", "contact_structure": "fcc", "contact_face": "(111)", "method": "One unstrained sheet on a slab of the contact, relaxed in r²SCAN+rVV10 by our DFT code, with 0.1 eV of Gaussian smearing, from a structure that the learned potential PET-MAD had chosen and relaxed. The free sheet's HSE06 band edges, with spin–orbit shifts from r²SCAN in VASP, are placed by the electrostatic potential at the sheet's innermost atoms. The values are the cells' weighted mean.", "check_against_measurements": {"summary": "Against published spectra of 18 monolayers on clean conductors (such as those of Bruix et al.), hole barriers were 0.20 eV off (root mean square, and 0.64 at worst), and the change from one channel to another 0.13 eV off, while three monolayer transistors' electron barriers (Xing et al. and Liu et al.) were 0.16 to 0.63 eV under the calculated ones. The change from one contact to another is much less sure: in those spectra it was 0.23 eV off, no better than predicting no change (0.20), and in devices, mostly of thicker flakes that were calculated as one sheet, it was 0.34 eV off against 0.42, a gain that rests on one laboratory's series, with only 5 of 14 large calculated changes measured at half their size or more. One more measured contact gave no result, as its relaxation didn't settle. A later comparison, with one spectrum each of MoSSe, WSSe, PtTe₂, phosphorene, arsenene and PbI₂ (such as that of Sakano et al.), was worse: their hole barriers were 0.38 eV off (0.73 for phosphorene), and a change of channel 0.41 eV, against 0.73 for predicting none. Beyond those, only the dichalcogenides of Mo and W, PtSe₂, InSe and GaSe were compared. The other properties, the metallic compounds and most of the other contacts weren't.", "properties": {"electron barrier": {"bar": "missed, with an error of 0.23 eV in a change of contact in spectra, against 0.20 for predicting no change, though it met the bar in devices and, over all the spectra, for a change of channel", "least_change_taken_as_resolved": "0.45 eV"}, "hole barrier": {"bar": "missed, with an error of 0.23 eV in a change of contact in spectra, against 0.20 for predicting no change, though it met the bar in devices and, over all the spectra, for a change of channel", "least_change_taken_as_resolved": "0.45 eV"}}, "failed": {"a barrier's change between two contacts, against spectra": "an error in a change of 0.23 eV, against a bar of 0.40 and 0.20 for predicting no change, though it beat that against devices"}}, "limits": "This is an ideal, clean and static contact to an undoped sheet, unlike a metal that is evaporated straight onto one. The free sheet's edges are moved rigidly, which leaves out the contact's screening of the gap and the mixing of their states. Barriers read from transistors can be far lower. Only pure Fe, Co and Ni have spin, and no charge density wave is looked for, though a contact's free top layer can relax into one. The sheet can shift one thin slab's work function by up to about 0.3 eV.", "caution": "Some of these results are doubtful; see the notes after them.", "definitions": "The electron barrier is the sheet's conduction edge less the Fermi level, and the hole barrier the Fermi level less its valence edge. The spacing is between the two facing planes of atoms. The work of separation parts the two without letting either relax.", "free_sheet": {"structure": "1T", "lattice_A": [3.523, 3.523], "ionisation_energy_eV": 6.964, "electron_affinity_eV": 4.313}, "values": {"electron_barrier_eV": 0.834, "hole_barrier_eV": 1.816, "work_function_of_slab_underside_eV": 5.194, "vacuum_level_change_on_adding_sheet_eV": -0.122, "rigid_work_of_separation_J_per_m2": 0.751, "spacing_between_outer_planes_A": 2.551}, "cells": [{"contact_thickness": "4 planes", "contact_strains": [0.0112, 0.0112], "area_A2": 96.75, "weight": 0.5, "values": {"electron_barrier_eV": 0.798, "hole_barrier_eV": 1.852, "work_function_of_slab_underside_eV": 5.192, "vacuum_level_change_on_adding_sheet_eV": -0.158, "rigid_work_of_separation_J_per_m2": 0.726, "spacing_between_outer_planes_A": 2.553}, "largest_force_eV_per_A": 0.014, "structure_from_learned_potential": {"cell_A": [[10.57, 0.0, 0.0], [-5.285, 9.154, 0.0], [0.0, 0.0, 26.248]], "symbols": ["Pt", "S", "S", "Pt", "S", "S", "Pt", "S", "S", "Pt", "S", "S", "Pt", "S", "S", "Pt", "S", "S", "Pt", "S", "S", "Pt", "S", "S", "Pt", "S", "S", "Au", "Au", "Au", "Au", "Au", "Au", "Au", "Au", "Au", "Au", "Au", "Au", "Au", "Au", "Au", "Au", "Au", "Au", "Au", "Au", "Au", "Au", "Au", "Au", "Au", "Au", "Au", "Au", "Au", "Au", "Au", "Au", "Au", "Au", "Au", "Au", "Au", "Au", "Au", "Au", "Au", "Au", "Au", "Au", "Au", "Au", "Au", "Au", "Au", "Au", "Au", "Au"], "positions_A": [[-0.34, 1.14, 17.98], [-0.348, 3.178, 19.248], [1.385, 2.186, 16.712], [-2.115, 4.177, 17.98], [-2.112, 6.227, 19.203], [-0.38, 5.186, 16.711], [-3.863, 7.239, 17.939], [-3.853, 9.272, 19.204], [-2.11, 8.251, 16.674], [3.185, 1.127, 17.933], [3.174, 3.162, 19.211], [4.965, 2.129, 16.704], [1.413, 4.188, 17.968], [1.414, 6.228, 19.211], [3.175, 5.203, 16.705], [-0.35, 7.232, 17.931], [-0.346, 9.258, 19.196], [1.465, 8.261, 16.704], [6.712, 1.123, 17.974], [6.694, 3.155, 19.243], [8.47, 2.147, 16.744], [4.941, 4.174, 17.965], [4.949, 6.214, 19.213], [6.692, 5.155, 16.709], [3.187, 7.234, 17.966], [3.193, 9.264, 19.244], [4.954, 8.284, 16.711], [-0.041, -0.07, 14.186], [2.829, 0.681, 14.113], [0.83, 2.746, 14.195], [-1.133, 4.943, 14.189], [-3.224, 7.042, 14.117], [5.64, 1.479, 14.174], [3.647, 3.538, 14.133], [1.654, 5.638, 14.136], [-0.412, 7.773, 14.11], [8.528, 2.125, 14.205], [6.549, 4.282, 14.188], [4.462, 6.325, 14.135], [2.368, 8.479, 14.182], [4.065, 7.98, 11.795], [-3.659, 8.684, 11.795], [-0.406, 1.643, 11.795], [8.131, 3.755, 11.795], [6.098, 5.868, 11.795], [4.472, 0.235, 11.795], [2.439, 2.347, 11.795], [0.406, 4.46, 11.795], [-1.626, 6.572, 11.795], [7.318, 0.939, 11.795], [5.285, 3.051, 11.795], [3.252, 5.164, 11.795], [1.22, 7.276, 11.795], [2.846, 6.807, 9.419], [5.692, 7.511, 9.419], [8.944, 0.469, 9.419], [6.911, 2.582, 9.419], [4.878, 4.694, 9.419], [-2.033, 8.215, 9.419], [1.22, 1.174, 9.419], [-0.813, 3.286, 9.419], [-2.846, 5.398, 9.419], [0.813, 8.919, 9.419], [4.065, 1.878, 9.419], [2.033, 3.99, 9.419], [0.0, 6.102, 9.419], [1.626, 5.633, 7.0], [4.472, 6.337, 7.0], [2.439, 8.45, 7.0], [5.692, 1.408, 7.0], [3.659, 3.521, 7.0], [-3.252, 7.041, 7.0], [10.57, 0.0, 7.0], [8.537, 2.112, 7.0], [6.504, 4.225, 7.0], [-0.406, 7.746, 7.0], [2.846, 0.704, 7.0], [0.813, 2.816, 7.0], [-1.22, 4.929, 7.0]]}, "structure_after_dft": {"cell_A": [[10.57, 0.0, 0.0], [-5.285, 9.154, 0.0], [0.0, 0.0, 26.248]], "symbols": ["Pt", "S", "S", "Pt", "S", "S", "Pt", "S", "S", "Pt", "S", "S", "Pt", "S", "S", "Pt", "S", "S", "Pt", "S", "S", "Pt", "S", "S", "Pt", "S", "S", "Au", "Au", "Au", "Au", "Au", "Au", "Au", "Au", "Au", "Au", "Au", "Au", "Au", "Au", "Au", "Au", "Au", "Au", "Au", "Au", "Au", "Au", "Au", "Au", "Au", "Au", "Au", "Au", "Au", "Au", "Au", "Au", "Au", "Au", "Au", "Au", "Au", "Au", "Au", "Au", "Au", "Au", "Au", "Au", "Au", "Au", "Au", "Au", "Au", "Au", "Au", "Au"], "positions_A": [[-0.337, 1.14, 17.949], [-0.34, 3.178, 19.208], [1.39, 2.182, 16.671], [-2.109, 4.182, 17.948], [-2.111, 6.227, 19.172], [-0.374, 5.189, 16.672], [-3.862, 7.24, 17.913], [-3.849, 9.275, 19.174], [-2.105, 8.252, 16.65], [3.188, 1.13, 17.91], [3.184, 3.164, 19.176], [4.968, 2.127, 16.668], [1.417, 4.188, 17.934], [1.418, 6.222, 19.176], [3.18, 5.204, 16.663], [-0.344, 7.234, 17.908], [-0.342, 9.256, 19.168], [1.466, 8.264, 16.666], [6.713, 1.126, 17.944], [6.697, 3.159, 19.204], [8.473, 2.148, 16.703], [4.945, 4.178, 17.931], [4.949, 6.218, 19.177], [6.699, 5.157, 16.668], [3.188, 7.237, 17.932], [3.193, 9.263, 19.205], [4.959, 8.285, 16.672], [-0.035, -0.084, 14.144], [2.811, 0.67, 14.082], [0.818, 2.753, 14.144], [-1.128, 4.945, 14.147], [-3.211, 7.022, 14.082], [5.626, 1.479, 14.139], [3.622, 3.53, 14.087], [1.656, 5.657, 14.092], [-0.407, 7.786, 14.078], [8.528, 2.12, 14.163], [6.542, 4.262, 14.139], [4.476, 6.308, 14.088], [2.383, 8.482, 14.137], [4.065, 7.98, 11.774], [-3.659, 8.684, 11.774], [-0.406, 1.643, 11.774], [8.131, 3.755, 11.774], [6.098, 5.868, 11.774], [4.472, 0.235, 11.774], [2.439, 2.347, 11.774], [0.406, 4.46, 11.774], [-1.626, 6.572, 11.774], [7.318, 0.939, 11.774], [5.285, 3.051, 11.774], [3.252, 5.164, 11.774], [1.22, 7.276, 11.774], [2.846, 6.807, 9.452], [5.692, 7.511, 9.452], [8.944, 0.469, 9.452], [6.911, 2.582, 9.452], [4.878, 4.694, 9.452], [-2.033, 8.215, 9.452], [1.22, 1.174, 9.452], [-0.813, 3.286, 9.452], [-2.846, 5.398, 9.452], [0.813, 8.919, 9.452], [4.065, 1.878, 9.452], [2.033, 3.99, 9.452], [0.0, 6.102, 9.452], [1.626, 5.633, 7.093], [4.472, 6.337, 7.093], [2.439, 8.45, 7.093], [5.692, 1.408, 7.093], [3.659, 3.521, 7.093], [-3.252, 7.041, 7.093], [10.57, 0.0, 7.093], [8.537, 2.112, 7.093], [6.504, 4.225, 7.093], [-0.406, 7.746, 7.093], [2.846, 0.704, 7.093], [0.813, 2.816, 7.093], [-1.22, 4.929, 7.093]]}}, {"contact_thickness": "5 planes", "contact_strains": [0.0112, 0.0112], "area_A2": 96.75, "weight": 0.5, "values": {"electron_barrier_eV": 0.87, "hole_barrier_eV": 1.78, "work_function_of_slab_underside_eV": 5.197, "vacuum_level_change_on_adding_sheet_eV": -0.087, "rigid_work_of_separation_J_per_m2": 0.775, "spacing_between_outer_planes_A": 2.549}, "largest_force_eV_per_A": 0.02, "structure_from_learned_potential": {"cell_A": [[10.57, 0.0, 0.0], [-5.285, 9.154, 0.0], [0.0, 0.0, 28.64]], "symbols": ["Pt", "S", "S", "Pt", "S", "S", "Pt", "S", "S", "Pt", "S", "S", "Pt", "S", "S", "Pt", "S", "S", "Pt", "S", "S", "Pt", "S", "S", "Pt", "S", "S", "Au", "Au", "Au", "Au", "Au", "Au", "Au", "Au", "Au", "Au", "Au", "Au", "Au", "Au", "Au", "Au", "Au", "Au", "Au", "Au", "Au", "Au", "Au", "Au", "Au", "Au", "Au", "Au", "Au", "Au", "Au", "Au", "Au", "Au", "Au", "Au", "Au", "Au", "Au", "Au", "Au", "Au", "Au", "Au", "Au", "Au", "Au", "Au", "Au", "Au", "Au", "Au", "Au", "Au", "Au", "Au", "Au", "Au", "Au", "Au", "Au", "Au", "Au", "Au", "Au"], "positions_A": [[-0.326, 1.134, 20.373], [-0.333, 3.172, 21.64], [1.399, 2.178, 19.104], [-2.099, 4.172, 20.373], [-2.098, 6.221, 21.596], [-0.364, 5.181, 19.103], [-3.85, 7.234, 20.331], [-3.84, 9.266, 21.597], [-2.095, 8.245, 19.067], [3.199, 1.12, 20.326], [3.189, 3.156, 21.604], [4.98, 2.124, 19.097], [1.428, 4.18, 20.359], [1.429, 6.22, 21.604], [3.191, 5.197, 19.098], [-0.335, 7.226, 20.325], [-0.333, 9.252, 21.591], [1.478, 8.256, 19.098], [6.726, 1.118, 20.368], [6.708, 3.151, 21.637], [8.483, 2.142, 19.137], [4.956, 4.17, 20.358], [4.962, 6.208, 21.606], [6.707, 5.151, 19.102], [3.2, 7.228, 20.358], [3.206, 9.259, 21.637], [4.966, 8.278, 19.104], [-0.04, -0.071, 16.576], [2.831, 0.68, 16.503], [0.832, 2.745, 16.585], [-1.132, 4.942, 16.578], [-3.223, 7.042, 16.508], [5.641, 1.48, 16.567], [3.646, 3.539, 16.524], [1.654, 5.64, 16.527], [-0.414, 7.772, 16.502], [8.531, 2.122, 16.598], [6.552, 4.281, 16.578], [4.464, 6.322, 16.526], [2.368, 8.478, 16.574], [4.065, 7.98, 14.181], [-3.659, 8.684, 14.181], [-0.406, 1.643, 14.181], [8.131, 3.755, 14.181], [6.098, 5.868, 14.181], [4.472, 0.235, 14.181], [2.439, 2.347, 14.181], [0.406, 4.46, 14.181], [-1.626, 6.572, 14.181], [7.318, 0.939, 14.181], [5.285, 3.051, 14.181], [3.252, 5.164, 14.181], [1.22, 7.276, 14.181], [2.846, 6.807, 11.806], [5.692, 7.511, 11.806], [8.944, 0.469, 11.806], [6.911, 2.582, 11.806], [4.878, 4.694, 11.806], [-2.033, 8.215, 11.806], [1.22, 1.174, 11.806], [-0.813, 3.286, 11.806], [-2.846, 5.398, 11.806], [0.813, 8.919, 11.806], [4.065, 1.878, 11.806], [2.033, 3.99, 11.806], [0.0, 6.102, 11.806], [1.626, 5.633, 9.422], [4.472, 6.337, 9.422], [2.439, 8.45, 9.422], [5.692, 1.408, 9.422], [3.659, 3.521, 9.422], [-3.252, 7.041, 9.422], [10.57, 0.0, 9.422], [8.537, 2.112, 9.422], [6.504, 4.225, 9.422], [-0.406, 7.746, 9.422], [2.846, 0.704, 9.422], [0.813, 2.816, 9.422], [-1.22, 4.929, 9.422], [0.406, 4.46, 7.0], [3.252, 5.164, 7.0], [1.22, 7.276, 7.0], [4.472, 0.235, 7.0], [2.439, 2.347, 7.0], [6.098, 5.868, 7.0], [4.065, 7.98, 7.0], [7.318, 0.939, 7.0], [5.285, 3.051, 7.0], [-1.626, 6.572, 7.0], [-3.659, 8.684, 7.0], [-0.406, 1.643, 7.0], [8.131, 3.755, 7.0]]}, "structure_after_dft": {"cell_A": [[10.57, 0.0, 0.0], [-5.285, 9.154, 0.0], [0.0, 0.0, 28.64]], "symbols": ["Pt", "S", "S", "Pt", "S", "S", "Pt", "S", "S", "Pt", "S", "S", "Pt", "S", "S", "Pt", "S", "S", "Pt", "S", "S", "Pt", "S", "S", "Pt", "S", "S", "Au", "Au", "Au", "Au", "Au", "Au", "Au", "Au", "Au", "Au", "Au", "Au", "Au", "Au", "Au", "Au", "Au", "Au", "Au", "Au", "Au", "Au", "Au", "Au", "Au", "Au", "Au", "Au", "Au", "Au", "Au", "Au", "Au", "Au", "Au", "Au", "Au", "Au", "Au", "Au", "Au", "Au", "Au", "Au", "Au", "Au", "Au", "Au", "Au", "Au", "Au", "Au", "Au", "Au", "Au", "Au", "Au", "Au", "Au", "Au", "Au", "Au", "Au", "Au", "Au"], "positions_A": [[-0.322, 1.136, 20.308], [-0.325, 3.174, 21.566], [1.405, 2.179, 19.029], [-2.094, 4.177, 20.307], [-2.095, 6.224, 21.533], [-0.359, 5.186, 19.03], [-3.847, 7.234, 20.272], [-3.834, 9.268, 21.534], [-2.09, 8.248, 19.009], [3.202, 1.126, 20.27], [3.197, 3.158, 21.536], [4.983, 2.122, 19.027], [1.432, 4.184, 20.294], [1.432, 6.219, 21.536], [3.196, 5.199, 19.022], [-0.328, 7.23, 20.268], [-0.328, 9.252, 21.53], [1.482, 8.259, 19.025], [6.728, 1.122, 20.304], [6.712, 3.156, 21.563], [8.487, 2.144, 19.061], [4.96, 4.173, 20.292], [4.966, 6.214, 21.537], [6.712, 5.152, 19.026], [3.204, 7.233, 20.293], [3.208, 9.259, 21.564], [4.974, 8.281, 19.03], [-0.033, -0.086, 16.508], [2.808, 0.67, 16.443], [0.817, 2.754, 16.507], [-1.126, 4.947, 16.509], [-3.207, 7.02, 16.444], [5.625, 1.479, 16.501], [3.622, 3.529, 16.449], [1.656, 5.659, 16.453], [-0.406, 7.79, 16.44], [8.531, 2.119, 16.527], [6.546, 4.26, 16.502], [4.479, 6.306, 16.449], [2.386, 8.483, 16.5], [4.065, 7.98, 14.143], [-3.659, 8.684, 14.143], [-0.406, 1.643, 14.143], [8.131, 3.755, 14.143], [6.098, 5.868, 14.143], [4.472, 0.235, 14.143], [2.439, 2.347, 14.143], [0.406, 4.46, 14.143], [-1.626, 6.572, 14.143], [7.318, 0.939, 14.143], [5.285, 3.051, 14.143], [3.252, 5.164, 14.143], [1.22, 7.276, 14.143], [2.846, 6.807, 11.824], [5.692, 7.511, 11.824], [8.944, 0.469, 11.824], [6.911, 2.582, 11.824], [4.878, 4.694, 11.824], [-2.033, 8.215, 11.824], [1.22, 1.174, 11.824], [-0.813, 3.286, 11.824], [-2.846, 5.398, 11.824], [0.813, 8.919, 11.824], [4.065, 1.878, 11.824], [2.033, 3.99, 11.824], [0.0, 6.102, 11.824], [1.626, 5.633, 9.501], [4.472, 6.337, 9.501], [2.439, 8.45, 9.501], [5.692, 1.408, 9.501], [3.659, 3.521, 9.501], [-3.252, 7.041, 9.501], [10.57, 0.0, 9.501], [8.537, 2.112, 9.501], [6.504, 4.225, 9.501], [-0.406, 7.746, 9.501], [2.846, 0.704, 9.501], [0.813, 2.816, 9.501], [-1.22, 4.929, 9.501], [0.406, 4.46, 7.152], [3.252, 5.164, 7.152], [1.22, 7.276, 7.152], [4.472, 0.235, 7.152], [2.439, 2.347, 7.152], [6.098, 5.868, 7.152], [4.065, 7.98, 7.152], [7.318, 0.939, 7.152], [5.285, 3.051, 7.152], [-1.626, 6.572, 7.152], [-3.659, 8.684, 7.152], [-0.406, 1.643, 7.152], [8.131, 3.755, 7.152]]}}], "notes_on_the_results": {"known_limit": "For monolayer PtS₂ on Au(111), the barriers depend on where in the sheet its HSE06 edges are lined up. If r²SCAN+rVV10's potential is read at the face that is away from the contact, in place of the innermost atoms, the electron barrier is about 0.12 eV lower, and the hole barrier as much higher, which is 5% of the sheet's gap. Which reading is the better is untested here, so that is an uncertainty, and not a correction. Both come from the same runs of our DFT code, and differ because the contact doesn't shift the potential evenly through the sheet.", "notes": ["some of the sheet's atoms lie about a bond's length from the contact's, so mixed states may lie in its gap"]}, "run_times": ["starting structure from the learned potential PET-MAD, 2 runs (79 to 92 atoms): 32 to 33 s each on 16 vCPUs (AMD EPYC).", "r²SCAN+rVV10 relaxation in our DFT code, 2 runs (79 to 92 atoms): 338 to 461 s each on 16 vCPUs (AMD EPYC).", "r²SCAN+rVV10 single point in our DFT code, 2 runs (79 to 92 atoms): 135 to 200 s each on 60 vCPUs (AMD EPYC).", "r²SCAN+rVV10 single points on the whole and its two parts in our DFT code, 2 runs (79 to 92 atoms): 116 to 271 s each on 16 vCPUs (AMD EPYC)."]}